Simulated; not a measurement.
{"material": "amorphous SiO₂/largely crystalline HfO₂ with an oxide layer of 75% Li and 25% Dy", "family": "dipole layers between amorphous silica and largely crystalline hafnia", "design": {"dopant": "Li", "codopant": "Dy", "share": 25}, "added_cations_1e14_per_cm2": {"Dy": 1.81, "Li": 5.44}, "method": "Learned potentials made this structure. NEP89 quenched the two films, and PET-MAD relaxed them, and then, with every mass set to 25 u, melted the middle of the stack at 5000 K, held it at 3200 K for 4.5 ps, cooled it to 1400 K in 9 ps and then to 100 K, and relaxed it. r²SCAN in our DFT code at 500 eV (PAW, Γ point, dipole correction) then relaxed it for up to 12 steps, towards 0.12 eV/Å. Atoms tagged 0 stayed where the potentials put them, and those tagged 2 moved as one body. The undoped stacks' and crystalline oxides' values were calculated beforehand in our DFT code, with the same PAW files. A threshold shift is the vacuum step of a blank, which is the same stack with a layer of HfO₂, less this stack's. The learned potential is poor for open 4f shells, so it melted Y in place of Dy, and only the DFT relaxation tells the two apart. There Dy is trivalent, with its 4f electrons held in the core, so their levels are left out of the gap.", "check_against_measurements": "This method missed its check: for six elements, differences between mean shifts were 0.32 V off, where 0.25 was allowed and predicting no change gives 0.44. That supports a large change's direction, and not its size. The other quantities are unchecked. Measured with Dy alone, in other stacks: about −0.25 V from a 1 nm cap, of which an unknown share reached the interface (Van Elshocht et al., Journal of Vacuum Science and Technology B 27, 209, 2009). No measured shift was compared for Li.", "limits": "There is no silicon channel, gate metal or fixed charge, and the layer was put at the interface by hand. The potentials have no explicit long-range electrostatics. PET-MAD's energies favour large dipoles more than r²SCAN's do, so it probably exaggerates differences between layers. The slab's free faces can set its gap. The melt's height is fixed by an assumed volume for each oxide, which the added thickness mostly repeats.", "note": "This is one small glass. Its step scatters from glass to glass by 0.6 to 1.2 V, depending on the layer, so only the mean of many is a prediction. A state's shares are as our DFT code divides it among the atoms, and another division would give other shares.", "caution": "Some of these results are doubtful; see the notes after them.", "zero_of_the_shifts": "The blank only adds HfO₂ to HfO₂, which should shift nothing, yet its vacuum step lies 0.26 ± 0.05 V from that of the stack with no layer, for an unknown cause. So the zero of these shifts is unsure by about that much, and those from the blank were mostly more negative than the measured ones.", "threshold_shift_of_all_cells_V": {"mean": -0.707, "standard_error": 0.075, "cells": 128, "mean_from_the_stack_with_no_layer": -0.443}, "r2SCAN": {"vacuum_step_hafnia_less_silica_eV": -0.443, "slab_gap_eV": 4.305, "highest_filled_state_shares": {"O": 0.93, "Si": 0.05, "Hf": 0.0, "Li": 0.01, "Dy": 0.0}, "lowest_empty_state_shares": {"O": 0.41, "Si": 0.0, "Hf": 0.58, "Li": 0.0, "Dy": 0.0}, "threshold_shift_V": -1.179, "largest_force_left_eV_per_angstrom": 0.074, "dopants": {"Dy": {"effective_coordination_number": 5.14, "oxygen_bond_angstrom": 2.284, "share_of_its_oxygens_on_Si": 0.64, "share_of_its_oxygens_on_Hf": 0.55}, "Li": {"effective_coordination_number": 3.21, "oxygen_bond_angstrom": 1.99, "share_of_its_oxygens_on_Si": 0.6, "share_of_its_oxygens_on_Hf": 0.5}}, "Si_O_Si_bridges": 42, "oxygens_on_one_Si": 12, "O_O_bonds": 0}, "structure_from_the_learned_potentials": {"cell_angstrom": [10.5, 10.5, 28.0], "elements": "O Si O Si O O O Si Si Si Si O O O O O O O Si O O O O O O O O Si Si O O O Si Si Si Si O O O O O Si O Si Si O O Si O O O Si Si Si O O Si O O O O O O O O O O Si Si O O Si O O O O Hf O Hf O Hf O O O O O O O Hf O O O O Hf O Hf Hf Hf Hf Hf O O O O O O O O Hf Hf O O O O O O O O Hf Hf O O Hf O Hf O O Hf O Hf O Hf O O Hf O Hf O Hf Hf O Hf O O Li O O Li Dy O Li Li O O Li Li O Dy", "tags": "11100011011101111000110011011101001011001111000111100000000100000100000112211211111112122112122122112222121111211122211212222222211211212212112211111111111111", "positions_angstrom": [[10.347, 6.823, 14.184], [5.5, 2.22, 14.062], [6.268, 2.625, 9.891], [8.991, 2.382, 6.569], [5.299, 9.043, 7.468], [9.316, 6.219, 5.483], [2.871, 1.835, 10.802], [9.469, 2.258, 11.354], [4.609, 7.704, 8.051], [1.046, 6.599, 13.046], [8.148, 3.574, 13.971], [1.751, 10.041, 10.446], [9.418, 9.768, 7.831], [3.211, 1.059, 16.769], [6.996, 5.64, 9.974], [2.347, 6.282, 13.948], [4.29, 5.133, 9.898], [3.86, 3.095, 8.357], [1.38, 1.75, 6.928], [6.755, 5.609, 5.476], [5.307, 0.61, 14.068], [5.094, 7.577, 9.661], [10.026, 8.776, 5.482], [5.055, 3.831, 6.217], [7.067, 7.746, 13.636], [8.569, 1.314, 10.362], [8.08, 2.36, 7.923], [5.499, 6.09, 10.427], [0.362, 4.81, 10.529], [0.554, 5.433, 12.004], [10.437, 7.407, 7.681], [8.634, 2.836, 12.609], [5.292, 5.45, 6.149], [2.692, 6.386, 6.5], [2.53, 0.722, 9.649], [8.342, 5.941, 9.109], [5.518, 6.138, 12.076], [9.799, 5.79, 9.764], [0.071, 2.704, 6.842], [8.96, 0.892, 5.865], [1.809, 4.474, 9.846], [1.949, 1.968, 12.195], [9.989, 3.468, 10.437], [0.67, 9.096, 11.315], [9.948, 10.167, 6.333], [8.339, 5.241, 7.668], [8.464, 3.611, 5.65], [7.378, 1.744, 9.271], [0.358, 1.636, 11.926], [1.457, 7.85, 12.052], [2.4, 0.759, 13.145], [4.161, 2.634, 6.835], [5.199, 0.071, 7.983], [8.218, 5.172, 6.049], [0.951, 0.298, 6.33], [2.693, 2.35, 6.163], [10.4, 7.28, 6.05], [2.547, 5.174, 7.593], [3.906, 0.121, 8.962], [10.303, 8.531, 10.062], [8.208, 7.57, 8.95], [5.4, 6.366, 7.516], [3.919, 6.022, 5.466], [6.625, 0.3, 8.691], [1.715, 1.569, 8.492], [5.094, 3.107, 12.789], [4.995, 1.237, 6.857], [9.597, 8.398, 8.681], [3.162, 4.442, 8.921], [3.12, 7.67, 7.394], [1.366, 6.71, 5.649], [6.429, 6.268, 13.537], [3.72, 4.747, 17.275], [1.828, 9.711, 22.53], [1.83, 6.214, 22.534], [8.913, 9.863, 14.951], [2.078, 4.408, 18.468], [1.827, 2.711, 22.53], [10.07, 9.566, 16.54], [8.988, 5.032, 17.442], [1.807, 0.994, 18.324], [1.261, 6.197, 18.988], [0.955, 4.526, 16.776], [0.633, 9.658, 18.702], [6.152, 8.133, 16.694], [4.234, 4.464, 20.52], [9.061, 7.736, 16.719], [9.483, 4.469, 20.519], [2.979, 7.962, 22.106], [3.08, 9.812, 18.625], [0.654, 2.844, 18.828], [9.487, 7.961, 20.521], [8.363, 2.552, 18.041], [2.976, 0.962, 22.103], [6.754, 0.964, 20.717], [10.209, 6.28, 16.194], [0.393, 9.712, 21.0], [5.644, 6.213, 21.005], [1.994, 8.038, 18.532], [3.082, 0.275, 14.926], [9.48, 0.968, 20.518], [1.508, 4.464, 20.716], [9.52, 9.716, 22.468], [9.518, 2.716, 22.47], [6.211, 6.092, 18.739], [9.521, 6.213, 22.476], [8.478, 10.158, 17.692], [4.117, 9.2, 15.454], [4.678, 9.483, 17.452], [7.369, 4.389, 18.47], [6.758, 4.465, 20.714], [0.326, 1.203, 16.889], [6.186, 4.297, 16.882], [5.83, 0.839, 16.982], [4.23, 0.963, 20.52], [7.081, 6.213, 22.533], [4.271, 9.714, 22.478], [3.767, 7.511, 17.632], [4.653, 2.76, 17.255], [8.225, 0.964, 22.102], [9.328, 3.619, 15.09], [4.271, 6.211, 22.474], [8.23, 7.962, 22.104], [1.513, 7.963, 20.714], [2.976, 4.461, 22.104], [7.077, 2.715, 22.531], [6.761, 7.962, 20.716], [5.64, 2.714, 21.004], [7.079, 9.712, 22.531], [7.208, 0.867, 18.489], [4.376, 2.8, 15.174], [5.641, 9.712, 21.005], [5.969, 2.72, 18.9], [6.017, 9.723, 18.953], [0.391, 2.714, 21.001], [7.554, 5.07, 13.611], [8.228, 4.464, 22.104], [1.505, 0.963, 20.714], [9.963, 3.075, 16.96], [0.393, 6.214, 21.004], [3.127, 2.631, 18.613], [5.246, 6.226, 16.94], [4.236, 7.969, 20.523], [4.267, 2.713, 22.472], [6.823, 8.872, 9.383], [5.336, 5.982, 14.746], [1.09, 7.683, 16.75], [9.198, 8.417, 13.554], [3.673, 4.546, 13.795], [2.188, 3.386, 12.852], [7.648, 8.277, 18.035], [4.905, 2.625, 11.011], [10.133, 9.6, 12.382], [1.35, 9.851, 15.275], [2.378, 7.966, 15.274], [0.114, 0.102, 13.79], [6.996, 2.594, 14.582], [6.731, 9.47, 14.949]]}, "structure_after_r2SCAN": {"cell_angstrom": [10.5, 10.5, 28.0], "elements": "O Si O Si O O O Si Si Si Si O O O O O O O Si O O O O O O O O Si Si O O O Si Si Si Si O O O O O Si O Si Si O O Si O O O Si Si Si O O Si O O O O O O O O O O Si Si O O Si O O O O Hf O Hf O Hf O O O O O O O Hf O O O O Hf O Hf Hf Hf Hf Hf O O O O O O O O Hf Hf O O O O O O O O Hf Hf O O Hf O Hf O O Hf O Hf O Hf O O Hf O Hf O Hf Hf O Hf O O Li O O Li Dy O Li Li O O Li Li O Dy", "tags": "11100011011101111000110011011101001011001111000111100000000100000100000112211211111112122112122122112222121111211122211212222222211211212212112211111111111111", "positions_angstrom": [[10.377, 6.784, 13.975], [5.548, 2.131, 13.736], [6.312, 2.612, 9.911], [8.991, 2.382, 6.569], [5.299, 9.043, 7.468], [9.316, 6.219, 5.483], [2.887, 1.874, 10.765], [9.505, 2.222, 11.2], [4.609, 7.704, 8.051], [1.097, 6.52, 12.896], [8.162, 3.54, 13.766], [1.808, 10.014, 10.388], [9.418, 9.768, 7.831], [3.503, 0.744, 16.626], [6.988, 5.612, 9.924], [2.387, 6.216, 13.813], [4.301, 5.125, 9.867], [3.86, 3.095, 8.357], [1.38, 1.75, 6.928], [6.755, 5.609, 5.476], [5.448, 0.529, 13.581], [5.09, 7.578, 9.644], [10.026, 8.776, 5.482], [5.055, 3.831, 6.217], [7.172, 7.704, 13.483], [8.609, 1.224, 10.271], [8.08, 2.36, 7.923], [5.505, 6.091, 10.374], [0.35, 4.757, 10.449], [0.563, 5.312, 11.937], [10.437, 7.407, 7.681], [8.63, 2.844, 12.388], [5.292, 5.45, 6.149], [2.692, 6.386, 6.5], [2.547, 0.737, 9.638], [8.342, 5.941, 9.109], [5.559, 6.195, 11.98], [9.793, 5.794, 9.766], [0.071, 2.704, 6.842], [8.96, 0.892, 5.865], [1.817, 4.448, 9.821], [1.959, 1.971, 12.154], [10.0, 3.41, 10.233], [0.762, 9.051, 11.248], [9.948, 10.167, 6.333], [8.339, 5.241, 7.668], [8.464, 3.611, 5.65], [7.388, 1.719, 9.257], [0.391, 1.648, 11.8], [1.528, 7.736, 11.871], [2.381, 0.685, 13.009], [4.161, 2.634, 6.835], [5.199, 0.071, 7.983], [8.218, 5.172, 6.049], [0.951, 0.298, 6.33], [2.693, 2.35, 6.163], [10.4, 7.28, 6.05], [2.547, 5.174, 7.593], [3.906, 0.121, 8.962], [10.32, 8.534, 10.038], [8.208, 7.57, 8.95], [5.4, 6.366, 7.516], [3.919, 6.022, 5.466], [6.625, 0.3, 8.691], [1.715, 1.569, 8.492], [5.038, 3.215, 12.674], [4.995, 1.237, 6.857], [9.597, 8.398, 8.681], [3.162, 4.442, 8.921], [3.12, 7.67, 7.394], [1.366, 6.71, 5.649], [6.488, 6.25, 13.377], [3.808, 4.569, 16.735], [1.982, 9.558, 22.181], [1.983, 6.06, 22.185], [9.048, 9.79, 14.774], [2.206, 4.264, 18.081], [1.98, 2.558, 22.181], [10.227, 9.39, 16.3], [9.141, 4.887, 17.197], [1.98, 0.826, 18.037], [1.391, 6.029, 18.629], [1.085, 4.366, 16.404], [0.773, 9.52, 18.378], [6.286, 8.015, 16.431], [4.387, 4.31, 20.172], [9.169, 7.587, 16.497], [9.636, 4.316, 20.17], [3.133, 7.809, 21.757], [3.208, 9.617, 18.417], [0.814, 2.721, 18.49], [9.64, 7.808, 20.172], [8.505, 2.408, 17.722], [3.129, 0.808, 21.754], [6.908, 0.811, 20.368], [10.307, 6.149, 15.945], [0.547, 9.558, 20.652], [5.798, 6.06, 20.656], [2.118, 7.888, 18.218], [3.297, 0.198, 14.685], [9.633, 0.815, 20.169], [1.662, 4.31, 20.367], [9.673, 9.562, 22.12], [9.671, 2.562, 22.121], [6.342, 5.946, 18.452], [9.675, 6.06, 22.127], [8.682, 9.995, 17.495], [4.372, 9.127, 15.105], [4.781, 9.381, 17.165], [7.514, 4.24, 18.162], [6.912, 4.311, 20.366], [0.526, 1.087, 16.578], [6.309, 4.169, 16.588], [6.096, 0.643, 16.575], [4.383, 0.81, 20.171], [7.234, 6.06, 22.184], [4.424, 9.561, 22.129], [3.86, 7.382, 17.261], [4.833, 2.616, 16.955], [8.378, 0.81, 21.753], [9.374, 3.529, 14.842], [4.424, 6.057, 22.125], [8.383, 7.809, 21.756], [1.667, 7.809, 20.365], [3.129, 4.308, 21.755], [7.231, 2.562, 22.182], [6.914, 7.808, 20.367], [5.794, 2.561, 20.655], [7.233, 9.558, 22.182], [7.383, 0.711, 18.163], [4.384, 2.409, 14.931], [5.795, 9.559, 20.656], [6.118, 2.545, 18.563], [6.136, 9.606, 18.619], [0.544, 2.56, 20.652], [7.603, 5.045, 13.443], [8.381, 4.31, 21.755], [1.658, 0.809, 20.365], [10.105, 2.914, 16.646], [0.546, 6.061, 20.656], [3.285, 2.522, 18.252], [5.388, 6.161, 16.667], [4.389, 7.815, 20.174], [4.421, 2.559, 22.124], [6.822, 8.891, 9.412], [5.392, 5.925, 14.564], [1.188, 7.552, 16.455], [9.254, 8.363, 13.395], [3.622, 4.431, 14.013], [2.173, 3.327, 12.931], [7.791, 8.142, 17.776], [4.856, 2.766, 10.889], [10.28, 9.57, 12.346], [1.602, 9.724, 15.119], [2.567, 7.878, 15.026], [0.353, 0.038, 13.715], [7.003, 2.539, 14.331], [6.827, 9.486, 14.73]]}, "notes_on_the_results": {"known_limit": "Where our DFT code holds a lanthanide's 4f shell in the core, it uses pslibrary's PAW files with an added f projector. That projector was set by agreement with VASP, so a repeat in VASP isn't wholly independent. "}, "run_times": ["melt and quench of 2 cells with the learned potential PET-MAD, 64 runs (158 atoms): 2,567 to 4,824 s each on 4 vCPUs (AMD EPYC, Intel Xeon).", "r²SCAN relaxation in our DFT code, 128 runs (158 atoms): 110 to 700 s each on 16 vCPUs (AMD EPYC, Intel Xeon).", "HSE06 single point in our DFT code, 4 runs (158 atoms): 462 to 659 s each on 16 vCPUs (AMD EPYC)."]}